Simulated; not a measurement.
{"formula": "Ta3N5", "space_group": "Cmcm", "property": "relaxed structure and ground state", "method": {"name": "r²SCAN+D4", "program": "dft", "in_general": "The crystal is relaxed with density functional theory in a plane-wave PAW code, using r²SCAN+D4, with spin. That is r²SCAN, a meta-GGA functional, with the D4 correction for dispersion forces. DFT starts from a learned potential's guess (PET-MAD or PET-OMat) where that lies near the starting structure, and from the starting structure too where the guess goes far. A few collinear magnetic orders are tried wherever a moment survives, and the relaxation keeps the starting symmetry unless such an order lowers it. All this is at 0 K, for perfectly ordered crystals, without zero-point energy, spin–orbit coupling or a Hubbard U. D4 adds an attraction between pairs of atoms, whose strength goes by their elements, their numbers of neighbours and their estimated charges, and a term for triples. For many elements the pairs' strength can change abruptly with the number of neighbours, which put steps of up to 40 meV per atom in the energies of their measured crystals as we scaled the cells. Such steps turned up with Be, Na, Mg, K, Ca, Cr, Mn, Fe, Co, Ni, Rb, Sr, Tc, Ru, Pd, In, Sn, Cs, Ba, Eu, Re, Os, Tl and Pb, though seldom with some of them. Smaller ones, of up to about 7 meV per atom, also turned up with some of the other elements, most often Mo and W."}, "structure": {"cell": {"a": 3.866, "b": 10.244, "c": 10.278}, "sites": [["Ta", "4c", 0, 0.1967, 0.25], ["Ta", "8f", 0, 0.1334, 0.5601], ["N", "4c", 0, 0.7631, 0.25], ["N", "8f", 0, 0.047, 0.1188], ["N", "8f", 0, 0.308, 0.074]], "relaxed_in": "r²SCAN+D4", "starting_structure": "a measured one from the Crystallography Open Database", "before_relaxation": {"space_group": "Cmcm", "cell": {"a": 3.886, "b": 10.212, "c": 10.262}, "sites": [["Ta", "4c", 0, 0.1971, 0.25], ["Ta", "8f", 0, 0.1346, 0.5591], ["N", "4c", 0, 0.7632, 0.25], ["N", "8f", 0, 0.047, 0.1195], ["N", "8f", 0, 0.3086, 0.0738]]}}, "values": {"volume_Å3_per_atom": 12.72, "density_g_per_cm3": 10.0, "formation_energy_eV_per_atom": -1.327, "band_gap_eV": 1.6, "least_direct_gap_eV": 1.84, "magnetic_order": "none"}, "measured": ["Measured at 16 K: a = 3.886 Å, b = 10.212 Å and c = 10.262 Å (Acta Crystallographica C 47, 2291, 1991; COD 1005006). The relaxed volume is 0.1% smaller. In the measured cell, the relaxed fractional coordinates put every atom within 0.02 Å of its measured place."], "notes_on_the_results": {"notes": ["Relaxed Ta₃N₅: space group Cmcm, 16 atoms in the primitive cell, 12.72 Å³ per atom, 10.00 g/cm³", "Neighbours: Ta1 has 6 N (2 at 2.04, 2 at 2.05 and 2 at 2.14 Å) and 6 Ta at 3.25 Å. Ta2 has 6 N at 1.94 to 2.26 Å and 6 Ta (1 at 3.00, 3 at 3.25 and 2 at 3.31 Å). N1 has 4 Ta (2 at 2.05 and 2 at 2.22 Å). N2 has 3 Ta (1 at 1.94 and 2 at 2.04 Å). N3 has 4 Ta (2 at 2.03, 1 at 2.14 and 1 at 2.26 Å).", "Formation energy: −1.327 eV per atom, from bcc Ta (space group Im-3m) and N₂ molecules.", "Magnetism: no moments survive from a start with parallel spins.", "Band gap (r²SCAN+D4): 1.60 eV, indirect, from a point near k = (0.29, 0, 0) to the zone-boundary point k = (0, 1, 0). The least direct gap is 1.84 eV, at a point near k = (0, 0.5, 0). Here k is in the reciprocal axes of the conventional cell."]}, "run_times": {"this_calculation": ["r²SCAN+D4 single point, 2 runs (16 atoms): 12 s (48 k-points, spin-polarised) and 14 s (180 k-points) on 4 vCPUs (Intel Xeon).", "r²SCAN+D4 relaxation (16 atoms, 48 k-points, 6 steps): 12 s on 4 vCPUs (Intel Xeon).", "r²SCAN+D4 single point with band energies (16 atoms, 48 k-points, bands at 82 k-points): 5 s on 16 vCPUs (AMD EPYC).", "r²SCAN+D4 single point with band energies, 2 runs (16 atoms, 48 k-points): 7 s (bands at 10 k-points) and 16 s (bands at 19 k-points) on 4 vCPUs.", "Together these used 5.4 vCPU-minutes."]}}